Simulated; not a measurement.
{"formula": "Mn2O(PO4)", "space_group": "P-1", "property": "magnetic ground state among collinear orders", "method": {"name": "r²SCAN+U (U = 1.7 eV on Mn)", "program": "dft", "known_error": "On oxides and halides with a U in our tests, it told rightly whether a magnet has a net moment or is an antiferromagnet in 158 of 184, missed measured ordered moments by 0.3 μB on average, and gave an order to 10 of 11 that really have none. Its competing phases and elements may have used any of our builds. Put on one zero, their energies agreed within 0.13 meV per atom in nine of ten, but about one magnetic run in fifty ended in another state."}, "notes": ["The moments are spins alone, and a site's is that within a sphere whose radius is about 0.4 of its atom's shortest bond.", "A label such as Mn1 counts that element's sites, in the structure's order.", "In our tests on oxides, the gap in r²SCAN with a U missed measured ones by 0.5 eV on average, and was about as often too wide as too narrow."], "caution": "Some of these results are doubtful; see the notes after them.", "values": {"magnetic_order": "antiferromagnetic", "kind_of_order_is_decided_in_this_method": true, "net_moment_μB_per_formula_unit": 0.0, "site_moments_μB": {"Mn1": [3.41, -3.41], "Mn2": [3.47, -3.47], "Mn3": [4.08, -4.08], "Mn4": [4.19, -4.19], "O1": [0.06, -0.06], "O2": [0.03, -0.03], "O7": [0.04, -0.04], "O9": [0.04, -0.04], "O10": [0.04, -0.04]}, "list_of_orders": [{"order": "the ground state's order (spins opposed in none of the Mn1–Mn4 pairs at 3.04 Å, none of the Mn2–Mn3 pairs at 3.13 Å, all of the Mn3–Mn3 pairs at 3.14 Å, none of the Mn2–Mn4 pairs at 3.96 Å, none at 4.29 Å and none of the Mn1–Mn3 pairs at 4.39 Å)", "energy_meV_per_magnetic_atom": -3.7}, {"order": "spins opposed in none of the Mn1–Mn4 pairs at 3.04 Å, none of the Mn2–Mn3 pairs at 3.13 Å, all of the Mn3–Mn3 pairs at 3.14 Å, none of the Mn2–Mn4 pairs at 3.96 Å, none at 4.29 Å and all of the Mn1–Mn3 pairs at 4.39 Å", "energy_meV_per_magnetic_atom": -3.6}, {"order": "spins opposed in all of the Mn1–Mn4 pairs at 3.04 Å, none of the Mn2–Mn3 pairs at 3.13 Å, all of the Mn3–Mn3 pairs at 3.14 Å, none of the Mn2–Mn4 pairs at 3.96 Å, all at 4.29 Å and all of the Mn1–Mn3 pairs at 4.39 Å", "energy_meV_per_magnetic_atom": -2.9}, {"order": "parallel spins", "energy_meV_per_magnetic_atom": 0}, {"order": "spins opposed in all of the Mn1–Mn4 pairs at 3.04 Å, none of the Mn2–Mn3 pairs at 3.13 Å, all of the Mn3–Mn3 pairs at 3.14 Å, all of the Mn2–Mn4 pairs at 3.96 Å, all at 4.29 Å and all of the Mn1–Mn3 pairs at 4.39 Å", "energy_meV_per_magnetic_atom": 1.9}]}, "structure": {"cell": {"a": 6.098, "b": 7.302, "c": 8.474, "alpha": 74.4, "beta": 88.14, "gamma": 80.71}, "sites": [["Mn", "2i", 0.0251, 0.3289, 0.2949], ["Mn", "2i", 0.1445, 0.8884, 0.3775], ["Mn", "2i", 0.3066, 0.137, 0.0474], ["Mn", "2i", 0.4635, 0.7128, 0.6985], ["P", "2i", 0.2167, 0.6966, 0.0662], ["P", "2i", 0.2907, 0.2889, 0.6634], ["O", "2i", 0.017, 0.7077, 0.9585], ["O", "2i", 0.0759, 0.2886, 0.5681], ["O", "2i", 0.1495, 0.8642, 0.6081], ["O", "2i", 0.1841, 0.8655, 0.1489], ["O", "2i", 0.2412, 0.5065, 0.2069], ["O", "2i", 0.248, 0.4803, 0.7182], ["O", "2i", 0.2704, 0.1265, 0.3022], ["O", "2i", 0.3269, 0.1171, 0.814], ["O", "2i", 0.4258, 0.7073, 0.9616], ["O", "2i", 0.4931, 0.2855, 0.553]], "relaxed_in": "r²SCAN+U (U = 1.7 eV on Mn)", "starting_structure": "a calculated one from the Materials Project"}, "ground_state": {"method": "r²SCAN+U", "program": "dft", "energy_above_hull_meV_per_atom": 0}, "notes_on_the_results": {"notes": ["By their coarse meshes of k-points, the list's energies can be several meV off.", "Spins are parallel out to 3.04 Å, and opposed in all of the Mn3–Mn3 pairs at 3.07 Å and in none of the Mn1–Mn4 pairs at 3.08 Å. The pairs that O bridges at over 140° are Mn–O–Mn at 3.97 Å (150°) and 4.28 Å (147°), all parallel.", "This is the lowest state found from 47 collinear starts. The list's distances and energies, per Mn, are from rougher runs with fewer k-points, on the structure relaxed from parallel spins. With the two compared states relaxed and with the full k-points, this state lies 4.2 meV per Mn below parallel spins. The list leaves out further states, from −2.5 up.", "The electrons with a U may settle in several states, and this is the lowest that a search found in this cell."]}}